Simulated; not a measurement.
{"formula": "Ba3NpO6", "space_group": "C2/m", "property": "electric field gradients and quadrupole couplings", "method": {"name": "r²SCAN+U (U = 1 eV on Np)", "program": "dft", "known_error": "In our tests on 74 crystals, none a known magnet or with a U, 83 quadrupole couplings lay typically 10% from the measured ones, but small ones can be far off, and in four salts with nearly degenerate d orbitals Fe's Mössbauer splittings were mostly 1.6 to 3 times too large."}, "notes": ["The gradients are for atoms at rest. Vzz is the tensor's principal value of largest size. A coupling is the size of eQVzz/h, for the isotope's tabulated quadrupole moment Q (Stone, IAEA, INDC(NDS)-0833, 2021). A site's number counts its element's sites in the structure's order.", "Spin–orbit coupling is left out, which can move the gradients at and beside Np. In our tests it moved some heavy elements' by next to nothing, and Bi's in Bi₂Se₃ by over half.", "The gradients are those of the magnetic state, whose order, uneven filling of the orbitals or slight distortion can give a site a gradient or an asymmetry that the structure's symmetry forbids. Where it makes a site's atoms differ, the largest is given. An NQR line leaves out the hyperfine field of that order, which would split it.", "The remaining notes are on the crystal's structure and ground state.", "The ground state's moments on neptunium are the spins alone, without the orbital moments that spin–orbit coupling brings. The real moments on neptunium, and their order, may be quite different, or they may vanish.", "With spin–orbit coupling a gap in r²SCAN+U is usually too narrow, so it needn't be nearer the real one than the gap without.", "r²SCAN+U can choose the wrong magnetic order, or give one to a crystal that really has none."], "caution": "Some of these results are doubtful; see the notes after them.", "structure": {"cell": {"a": 10.888, "b": 6.306, "c": 6.451, "beta": 123.92}, "sites": [["Ba", "2a", 0, 0, 0], ["Ba", "4i", 0.2458, 0, 0.7265], ["Np", "2d", 0, 0.5, 0.5], ["O", "4i", 0.2884, 0, 0.1768], ["O", "8j", 0.067, 0.2708, 0.3514]], "relaxed_in": "r²SCAN+U (U = 1 eV on Np)", "starting_structure": "a calculated one from the Alexandria database"}, "values": {"sites": {"Ba1": {"Vzz_1e21_V_per_m2": -10.4, "asymmetry": 0.04, "isotope": "137Ba", "quadrupole_coupling_size_MHz": 59.5, "highest_NQR_line_MHz": 29.8}, "Ba2": {"Vzz_1e21_V_per_m2": -9.79, "asymmetry": 0.88, "isotope": "137Ba", "quadrupole_coupling_size_MHz": 55.8, "highest_NQR_line_MHz": 31.3}, "Np": {"Vzz_1e21_V_per_m2": null}, "O1": {"Vzz_1e21_V_per_m2": -2.06, "asymmetry": 0.95, "Vzz_axis": "at 89° to its shortest bond (to Np)", "isotope": "17O", "quadrupole_coupling_size_MHz": 1.27, "highest_NQR_line_MHz": 0.34}, "O2": {"Vzz_1e21_V_per_m2": 1.53, "asymmetry": 0.86, "Vzz_axis": "at 14° to its shortest bond (to Np)", "isotope": "17O", "quadrupole_coupling_size_MHz": 0.947, "highest_NQR_line_MHz": 0.257}}}, "ground_state": {"method": "r²SCAN+U", "program": "dft", "energy_above_hull_meV_per_atom": 10, "magnetic_order": "antiferromagnetic"}, "notes_on_the_results": {"notes": ["In 10²¹ V/m², Vzz comes out as −15.2 (asymmetry 0.36) at Np. That isn't given as a value, since the f shell may be partly filled, and this calculation can't be relied on for which of its orbitals are filled.", "By Löwdin's projections, O1's p orbital along the axis of Vzz holds 1.65 electrons, and the two across it 1.59 each on average; O2's p orbital along the axis of Vzz holds 1.55 electrons, and the two across it 1.64 each on average. These counts move charge from anions to cations, so they compare only between sites with like neighbours, and to about 0.03 electron. In our tests an imbalance of under 0.2 electron followed the gradient poorly.", "Where the asymmetry is near 1, Vzz's sign and axis say little.", "The remaining notes are on the crystal's structure and ground state.", "The crystal lies 10 meV per atom above another structure of this formula, one from our own calculations in space group P2_1/c.", "The electrons with a U may settle in several states, and this is the lowest that a search found in this cell."]}, "run_times": {"this_property": ["r²SCAN+U single point with electric field gradients (20 atoms, 108 k-points, spin-polarised): 23 s on 16 vCPUs (AMD EPYC).", "r²SCAN+U single point (20 atoms, 108 k-points, spin-polarised): 29 s on 16 vCPUs (AMD EPYC).", "Together these used 14 vCPU-minutes."]}}